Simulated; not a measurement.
{"series": "addition to dangling bonds, as the site changes (reaction: GeCl₂(g) → GeCl₂*; crystal: Si; face: (001)-2×1; cover of the other sites: none; site's atoms: Ge and Ge)", "what_changes": "the site", "about": "These values are gathered from the members' own records, and the series may have further members that aren't given here. A pair of members is compared in the methods that have both. The methods disagree on it if two put it in opposite orders, each by more than any stated margin, and it's otherwise too close to tell if one is within that margin. Signs are counted likewise. A percentage is null where the mean size is within the margin. Agreement between methods doesn't show that they're right.", "quantities": [{"quantity": "the largest rise on the whole way from the reactants to the products, any desorption included, in eV", "methods_and_checks": ["Plane-wave PAW DFT on slabs in the DFT code, with no zero-point terms. A learned potential proposed the structures, r²SCAN+rVV10 converged them, and any other method is a single point on those. This sort of step missed our check against measurements. Against the measured activation energy of acetylene's sticking on Si(001), with zero-point terms added and the lowest of our mechanisms, r²SCAN+rVV10 was 0.50 eV too low (311% of its size). On the same structures the error was 0.48 eV (302%) in HSE06-D3(BJ), 0.41 eV (255%) in rev-vdW-DF2, 0.01 eV (6%) in RPBE. An apparent activation energy of sticking is only a rough measure of the saddle's energy from the gas. RPBE has no dispersion term, so can put a state that dispersion binds, as it does a large adsorbed molecule, far too high. The methods' agreement is therefore also counted without it."], "members": [{"member": "at neighbouring atoms of two dimers in one row (bare Ge and bare Ge)", "note": "No saddle was found. Its own record lists a doubt.", "r²SCAN+rVV10": 0.0}, {"member": "at the two atoms of one dimer (bare Ge and bare Ge)", "note": "No saddle was found.", "r²SCAN+rVV10": 0.0}]}, {"quantity": "the reaction energy, in eV", "methods_and_checks": ["Plane-wave PAW DFT on slabs in the DFT code, with no zero-point terms. A learned potential proposed the structures, r²SCAN+rVV10 converged them, and any other method is a single point on those. This sort of step missed our check against measurements. Against the measured activation energy of acetylene's sticking on Si(001), with zero-point terms added and the lowest of our mechanisms, r²SCAN+rVV10 was 0.50 eV too low (311% of its size). On the same structures the error was 0.48 eV (302%) in HSE06-D3(BJ), 0.41 eV (255%) in rev-vdW-DF2, 0.01 eV (6%) in RPBE. An apparent activation energy of sticking is only a rough measure of the saddle's energy from the gas. RPBE has no dispersion term, so can put a state that dispersion binds, as it does a large adsorbed molecule, far too high. The methods' agreement is therefore also counted without it."], "members": [{"member": "at neighbouring atoms of two dimers in one row (bare Ge and bare Ge)", "note": "Its own record lists a doubt.", "r²SCAN+rVV10": -1.68, "HSE06-D3(BJ)": -1.71, "rev-vdW-DF2": -1.08, "RPBE": -0.46}, {"member": "at the two atoms of one dimer (bare Ge and bare Ge)", "r²SCAN+rVV10": -1.36, "HSE06-D3(BJ)": -1.39, "rev-vdW-DF2": -0.93, "RPBE": -0.37}], "agreement": {"margin": 0.03, "all methods but RPBE": {"on_each_member's_sign": {"agree": 2, "disagree": 0}, "on_each_pair's_order": {"agree": 1, "disagree": 0}}, "all methods": {"on_each_member's_sign": {"agree": 2, "disagree": 0}, "on_each_pair's_order": {"agree": 1, "disagree": 0}}, "HSE06-D3(BJ) against r²SCAN+rVV10": {"on_each_member's_sign": {"agree": 2, "disagree": 0}, "on_each_pair's_order": {"agree": 1, "disagree": 0}, "mean_difference": -0.03, "mean_absolute_difference_as_percent_of_the_mean_size": 2.0, "mean_absolute_difference_in_changes_between_members_as_percent_of_their_mean_size": 0.0}, "rev-vdW-DF2 against r²SCAN+rVV10": {"on_each_member's_sign": {"agree": 2, "disagree": 0}, "on_each_pair's_order": {"agree": 1, "disagree": 0}, "mean_difference": 0.515, "mean_absolute_difference_as_percent_of_the_mean_size": 33.9, "mean_absolute_difference_in_changes_between_members_as_percent_of_their_mean_size": 53.1}, "RPBE against r²SCAN+rVV10": {"on_each_member's_sign": {"agree": 2, "disagree": 0}, "on_each_pair's_order": {"agree": 1, "disagree": 0}, "mean_difference": 1.1, "mean_absolute_difference_as_percent_of_the_mean_size": 72.7, "mean_absolute_difference_in_changes_between_members_as_percent_of_their_mean_size": 71.9}}}]}